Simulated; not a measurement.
{"formula": "Zn2CoBr6", "space_group": "Ibam", "property": "refractive index and optical absorption", "method": {"name": "r²SCAN+U+rVV10 by independent particles, moved to HSE06's gap, without excitons, local fields, phonons or spin–orbit coupling", "program": "dft", "known_error": "We have no test on magnets, and in our tests on 54 other crystals with direct gaps over 1.2 eV, it missed the refractive index measured below the gap by 3% on average."}, "notes": ["In a magnet one shift for all transitions is crude, and those within an ion's own shell, which colour many such crystals, are missing.", "The onsets share the error of HSE06's gap. In our tests on 44 magnetic insulators of 3d metals, HSE06 missed the measured gap, mostly an edge of absorption, by 0.7 eV on average, and was usually too wide.", "Coordinates of k are in the reciprocal axes of the conventional cell.", "The remaining notes are on the crystal's structure and ground state.", "In our tests on five chlorides and bromides, the gap in r²SCAN with a U was up to 1.5 eV too narrow.", "r²SCAN+U+rVV10 can choose the wrong magnetic order, or give one to a crystal that really has none."], "caution": "The crystal's structure or ground state is in some doubt; see the notes after the results.", "structure": {"cell": {"a": 6.414, "b": 13.457, "c": 12.584}, "sites": [["Zn", "8j", 0.1017, 0.176, 0], ["Co", "4a", 0, 0, 0.25], ["Br", "8j", 0.2299, 0.346, 0], ["Br", "16k", 0.2487, 0.3973, 0.3427]], "relaxed_in": "r²SCAN+U+rVV10 (U = 2.3 eV on Co)", "starting_structure": "a calculated one from the Alexandria database"}, "values": {"refractive_index_at_long_wavelengths": 1.84, "electronic_permittivity": 3.38, "refractive_index_at_589_nm": 1.88, "refractive_index_at_589_nm_by_polarisation": {"along a": 1.9, "along b": 1.87, "along c": 1.87}, "birefringence_at_long_wavelengths": 0.035, "birefringence_at_589_nm": 0.036, "abbe_number": 28, "onset_of_direct_absorption_at_1_per_μm_eV": 4.27, "onset_above_band_gap_eV": 0.02, "onset_of_direct_absorption_at_10_per_μm_eV": 4.34, "direct_absorption_at_589_nm_per_μm": 0, "efficiency_of_an_ideal_solar_cell_0.5_μm_thick_by_direct_absorption_percent": 0.0}, "ground_state": {"method": "r²SCAN+U+rVV10", "program": "dft", "energy_above_hull_meV_per_atom": 38, "magnetic_order": "antiferromagnetic"}, "notes_on_the_results": {"notes": ["Every transition is moved up by 0.98 eV, which makes the least direct gap 4.25 eV, as in HSE06. That is also its band gap, to within 0.02 eV.", "The transition across r²SCAN+U+rVV10's least direct gap, at a point near k = (0.5, 0.47, 0.5), is forbidden or nearly so: its Kane energy 2|p|²/m is under 0.01 eV. The first transition at that point whose mean Kane energy is 1 eV or more lies 2.38 eV higher. But absorption is strong just above that gap, so the transition across the least direct gap doesn't describe the edge.", "The polarisations' onsets lie close together: their spread, from where one reaches 1 per μm to where all do, is 0.01 eV.", "Up to 11 eV, the mean ε₂, smoothed by 0.1 eV, has peaks of 0.87 at 4.7 eV and 5.3 at 9.6 eV.", "The remaining notes are on the crystal's structure and ground state.", "The crystal's relaxation moved far from the starting structure.", "The crystal's relaxation began in space group C2/c with 18 atoms in the primitive cell, and ended within 0.03 Å of the higher symmetry of space group Ibam."]}, "run_times": {"this_property": ["HSE06 single point with band energies (18 atoms, 12 k-points, bands at 6 k-points, spin-polarised): 94 s on 16 vCPUs (Intel Xeon).", "r²SCAN+U+rVV10 single point with independent-particle optics (18 atoms, 80 k-points, 20-point k-mesh for the optics, 188 bands, k·p interpolation between the k-points, spin-polarised): 2.7 min on 16 vCPUs (Intel Xeon).", "r²SCAN+U+rVV10 single point with independent-particle optics (18 atoms, 80 k-points, 1 k-point for the optics, 50 empty bands, spin-polarised): 1.9 min on 16 vCPUs (AMD EPYC).", "Together these used 98 vCPU-minutes."]}}